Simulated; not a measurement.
{"formula": "PrCu2Ge2", "space_group": "I4/mmm", "property": "orbital make-up of the electronic states", "method": {"name": "r²SCAN, with Löwdin's projections of the states", "program": "our DFT code", "known_error": "In our tests on 61 crystals, our DFT code and VASP agreed within 0.05 eV on a centre and 1 point on a share nine times in ten, but another choice of orbitals often changes a share by 10 to 60% of itself, and typically moves a centre by 0.1 eV, or by 0.3 for an early metal's d and 0.7 for a metal's p."}, "notes": ["Our DFT code projects the states on free atoms' orbitals, made orthogonal by Löwdin's method, and our own script averages over energy, so counts and shares are approximate.", "A shell's centre is the mean energy of the middle 80% of its filled states, over all its element's atoms, and its marks are the means around their 10% and 90% points. Its count includes its share of the bonds, so a formally empty shell has one too.", "Energies are from the Fermi level, and states are counted down to −12 eV, or −17 for Pr 5d, Ge 4s and Ge 4p. A shell may have gaps between its marks, so its centre is a mean and needn't be a level. Weight in a distant band can pull a mark far out, and the centre too.", "Densities of states are of both spins, and are converged to about 5%, except beside narrow peaks and in dips. Those at the Fermi level are averaged over about 0.1 eV, so beside a steep edge they take in its tail.", "The rest of the states lies in shells that aren't named, such as most elements' outer s, or in no orbital, as between the atoms. Most metals' empty p shells aren't projected on, so their neighbours' counts and shares take in part of that weight.", "The d shell of Pr is wide enough to take in part of the neighbours' states, so its weight in the filled states and at the Fermi level can be too high.", "The remaining notes are on the crystal's structure and ground state.", "Pr is calculated as trivalent, with its 4f electrons held in the core, so their moment and levels are left out. Its PAW file is pslibrary's, regenerated with an added f projector that was set by agreement with VASP."], "caution": "The crystal's structure or ground state is in some doubt; see the notes after the results.", "values": {"filled_shells": {"Pr 5d": {"electrons_per_atom": 2.3, "centre_eV": -2.67, "lower_mark_eV": -8.1, "upper_mark_eV": -0.5}, "Cu 3d": {"electrons_per_atom": 9.7, "centre_eV": -3.49, "lower_mark_eV": -4.4, "upper_mark_eV": -2.3}, "Ge 4s": {"electrons_per_atom": 1.4, "centre_eV": -9.11, "lower_mark_eV": -10.8, "upper_mark_eV": -3.6}, "Ge 4p": {"electrons_per_atom": 3.2, "centre_eV": -3.3, "lower_mark_eV": -6.2, "upper_mark_eV": -0.9}}, "states_at_the_fermi_level_per_eV_per_atom": 0.25, "mean_states_per_eV_per_atom_in_ranges_from_the_fermi_level": {"−1.5 to 0 eV": 0.42, "−0.3 to 0 eV": 0.29, "0 to 0.3 eV": 0.23, "0 to 1.5 eV": 0.27}, "shares_at_the_fermi_level_percent": {"Ge 4p": 41, "Pr 5d": 32, "Cu 3d": 15, "Ge 4s": 3, "the rest": 8}, "states_at_the_fermi_level_per_eV_per_atom_of_its_element": {"Pr 5d": 0.41, "Cu 3d": 0.093, "Ge 4s": 0.021, "Ge 4p": 0.26}}, "structure": {"cell": {"a": 4.166, "c": 10.171}, "sites": [["Pr", "2a", 0, 0, 0], ["Cu", "4d", 0, 0.5, 0.25], ["Ge", "4e", 0, 0, 0.3757]], "relaxed_in": "r²SCAN", "starting_structure": "a calculated one from the Materials Project"}, "ground_state": {"method": "r²SCAN", "program": "our DFT code", "energy_above_hull_meV_per_atom": 0, "magnetic_order_without_4f_moments": "none"}, "notes_on_the_results": {"notes": ["Within 1.5 eV of the Fermi level the density of states, per eV and atom and averaged over about 0.1 eV, is highest (0.72) at −1.40 eV. It stays above half of that from −2.63 to −0.83 eV, which reaches beyond those 1.5 eV. Within 1.5 eV of the Fermi level it is lowest (0.14) at +0.50 eV.", "The remaining notes are on the crystal's structure and ground state.", "Learned potentials relaxed some other structures of this formula and put them higher, and DFT didn't calculate them, so one may still be lower."]}, "run_times": {"this_property": ["Our DFT code, r²SCAN single point with density of states (5 atoms, 9×9×9 k-mesh, 17×17×17 k-mesh for the density of states): 21 s on 4 vCPUs (AMD EPYC)."]}}